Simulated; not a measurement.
{"formula": "OsB2", "space_group": "Pmmn", "property": "the elastic constants, and the bulk, shear and Young's moduli, in a hybrid", "method": {"name": "small strains in a hybrid, starting from the crystal as relaxed in r²SCANh", "program": "dft", "run_in": "r²SCANh", "as_run": ["The DFT code strained the relaxed crystal in r²SCANh. Its stresses are corrected for a coarse k-mesh by runs of r²SCAN. r²SCAN has next to no gap there, so a second coarse mesh checks that correction. With unscreened exchange a metal's shear constants may be further off."], "in_general": "The crystal is strained slightly along each independent direction, in the hybrid that relaxed it and its own magnetic order. Each cell's atoms are relaxed on a coarse k-mesh, and r²SCAN's change of stress on a fine one corrects for that, except in a magnetic or correlated insulator, or where a strain nearly closes r²SCAN's gap. The moduli are Hill's means at 0 K. The DFT code relaxes the crystal and each strained cell's atoms, and gives the stresses. Our own scripts combine them and fit the constants.", "caveats": ["Those differ slightly, which adds to the error of any difference between the runs, and can by itself fail a check."]}, "caution": "Some of these results are doubtful; see the notes after them.", "values": {"bulk_modulus_in_GPa": 333, "shear_modulus_in_GPa": 185, "Young's_modulus_in_GPa": 468}, "structure": {"origin_choice": 2, "cell": {"a": 2.864, "b": 4.674, "c": 4.071}, "sites": [["Os", "2a", 0.25, 0.25, 0.1568], ["B", "4e", 0.25, 0.0555, 0.6393]], "relaxed_in": "r²SCANh", "starting_structure": "a measured one from the Crystallography Open Database"}, "notes_on_the_results": {"notes": ["The DFT code strained the relaxed crystal in r²SCANh. Its stresses are corrected for a coarse k-mesh by runs of r²SCAN. r²SCAN has next to no gap there, so a second coarse mesh checks that correction. With unscreened exchange a metal's shear constants may be further off.", "Elastic constants in GPa (atoms relaxed under strains of about 2%, x along a and y in the plane of a and b): C₁₁ = 596, C₁₂ = 180, C₁₃ = 131, C₂₂ = 620, C₂₃ = 187, C₃₃ = 809, C₄₄ = 200, C₅₅ = 83.8, C₆₆ = 214.", "A polycrystal, by Hill's mean: bulk modulus 333 GPa, shear modulus 185 GPa, Young's modulus 468 GPa, Poisson's ratio 0.27.", "With 350 k-points on the coarse mesh in place of 250, the bulk and shear moduli are 333 and 184 GPa, and single strains' stiffnesses move by up to 2%.", "Held at r²SCANh's lattice and not its own, and with its atoms relaxed, r²SCAN gives a bulk modulus of 334 GPa and a shear modulus of 185 GPa."], "on_the_method": {"caveats": ["With 350 k-points on the coarse mesh in place of 250, the bulk and shear moduli are 333 and 184 GPa, and single strains' stiffnesses move by up to 2%."]}}, "run_times": {"this_calculation": ["r²SCAN relaxation in a fixed cell for the elastic constants, 7 runs (6 atoms, 6,120 k-points): from 36 s (4 steps) to 88 s (5 steps) on 16 vCPUs, summing to 6.8 min.", "r²SCANh relaxation in a fixed cell for the elastic constants, 6 runs (6 atoms, 250 k-points): from 65 s to 3.9 min (both of those: 4 steps) on 16 vCPUs (AMD EPYC), summing to 9.9 min.", "r²SCAN single point for the elastic constants, 12 runs (6 atoms): from 4 s (250 k-points) to 7 s (350 k-points) on 4 vCPUs (AMD EPYC), summing to 63 s.", "r²SCAN single point for the elastic constants, 6 runs (6 atoms, 6,120 k-points): 9 to 20 s each on 16 vCPUs, summing to 85 s.", "r²SCANh single point for the elastic constants, 6 runs (6 atoms, 350 k-points): 24 to 74 s each on 16 vCPUs, summing to 4.8 min.", "Together these used 6.2 vCPU-hours."]}}